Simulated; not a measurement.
{"series": "Loss of a proton from Hg(II) with 1 × L, at a net charge of +1", "what_changes": "the ligand L", "about": "These values are gathered from the members' own records, and the series may have further members that aren't given here. A pair of members is compared in the methods that have both. The methods disagree on it if two put it in opposite orders, each by more than any stated margin, and it's otherwise too close to tell if one is within that margin. Signs are counted likewise. A percentage is null where the mean size is within the margin. Agreement between methods doesn't show that they're right.", "quantities": [{"quantity": "pKa, with 12 outer waters", "methods_and_checks": ["Single points in def2-TZVPD and SMD water, with any CCSD(T) in a local approximation (DLPNO) and near its basis limit, on B3LYP-D4's structures and vibrations of the lowest forms that a learned potential proposed, at 25 °C. Any CCSD(T) has ωB97M-V's outer waters. All methods share their arrangements, which scatter by about 6 kJ/mol a solute, so small differences between members may be chance. Against 183 pKa values of complexes and oxoacids that were measured, or follow from measured constants, ωB97M-V's values with 12 outer waters were 1.6 powers of ten off on average (26% of their mean size), with a mean error of −0.3. The other methods' average misses were: PBE0-D3(BJ) 2.2, r²SCAN-D4 2.6, CCSD(T) 2.1 (on 81). Between like-charged cases that differ only in the ion or the ligand, the 1548 changes were off by 55% of their measured mean size, and 90% of the 1221 of a power of ten or more had the right sign. Within one oxidation state, the 563 changes were off by 80% of their measured mean size, and 85% of the 362 of a power of ten or more had the right sign. The check of ωB97M-V, whose marks were 2 powers of ten, 50% and 85%, was missed. "], "members": [{"member": "5-aminotetrazolate", "note": "[Hg(CH₃N₅)(OH)(H₂O)₂]⁺ ⇌ [Hg(CH₂N₅)(OH)(H₂O)₂] + H⁺.", "ωB97M-V": 4.4, "PBE0-D3(BJ)": 2.6, "r²SCAN-D4": 3.2}, {"member": "acetate", "note": "[Hg(C₂H₃O₂)(H₂O)₃]⁺ ⇌ [Hg(C₂H₃O₂)(OH)(H₂O)₂] + H⁺. Its record lists a doubt.", "ωB97M-V": 3.4, "PBE0-D3(BJ)": 0.7, "r²SCAN-D4": 0.2}, {"member": "acetylacetonate", "note": "[Hg(C₅H₇O₂)(H₂O)₃]⁺ ⇌ [Hg(C₅H₇O₂)(OH)(H₂O)] + H₂O + H⁺.", "ωB97M-V": 4.4, "PBE0-D3(BJ)": 2.9, "r²SCAN-D4": 2.2}, {"member": "glycinate", "note": "[Hg(C₂H₅NO₂)(OH)(H₂O)]⁺ ⇌ [Hg(C₂H₄NO₂)(OH)] + H₂O + H⁺.", "ωB97M-V": 2.8, "PBE0-D3(BJ)": 1.2, "r²SCAN-D4": 1.3}, {"member": "malonate", "note": "[Hg(C₃H₃O₄)(H₂O)₄]⁺ ⇌ [Hg(C₃H₃O₄)(OH)(H₂O)₂] + H₂O + H⁺.", "ωB97M-V": 4.9, "PBE0-D3(BJ)": 1.8, "r²SCAN-D4": 2.2, "CCSD(T)": 1.6}, {"member": "nitrate", "note": "[Hg(NO₃)(H₂O)₅]⁺ ⇌ [Hg(NO₃)(OH)(H₂O)₃] + H₂O + H⁺.", "ωB97M-V": 6.8, "PBE0-D3(BJ)": 4.4, "r²SCAN-D4": 4.1}, {"member": "oxalate", "note": "[Hg(C₂HO₄)(H₂O)₅]⁺ ⇌ [Hg(C₂O₄)(H₂O)₃] + 2 H₂O + H⁺.", "ωB97M-V": -0.4, "PBE0-D3(BJ)": -1.5, "r²SCAN-D4": -1.4, "CCSD(T)": -2.3}, {"member": "sulfate", "note": "[Hg(HSO₄)(H₂O)₅]⁺ ⇌ [Hg(SO₄)(H₂O)₅] + H⁺.", "ωB97M-V": -0.8, "PBE0-D3(BJ)": 0.2, "r²SCAN-D4": -1.1, "CCSD(T)": -0.9}], "agreement": {"margin": 0.5, "all methods": {"on_each_member's_sign": {"agree": 5, "disagree": 0, "too_close_to_tell": 3}, "on_each_pair's_order": {"agree": 22, "disagree": 1, "too_close_to_tell": 5}}, "PBE0-D3(BJ) against ωB97M-V": {"on_each_member's_sign": {"agree": 6, "disagree": 0, "too_close_to_tell": 2}, "on_each_pair's_order": {"agree": 22, "disagree": 0, "too_close_to_tell": 6}, "mean_difference": -1.65, "mean_absolute_difference_as_percent_of_the_mean_size": 54.5, "mean_absolute_difference_in_changes_between_members_as_percent_of_their_mean_size": 46.3}, "r²SCAN-D4 against ωB97M-V": {"on_each_member's_sign": {"agree": 6, "disagree": 0, "too_close_to_tell": 2}, "on_each_pair's_order": {"agree": 23, "disagree": 1, "too_close_to_tell": 4}, "mean_difference": -1.85, "mean_absolute_difference_as_percent_of_the_mean_size": 53.0, "mean_absolute_difference_in_changes_between_members_as_percent_of_their_mean_size": 39.8}, "CCSD(T) against ωB97M-V": {"on_each_member's_sign": {"agree": 2, "disagree": 0, "too_close_to_tell": 1}, "on_each_pair's_order": {"agree": 2, "disagree": 0, "too_close_to_tell": 1}, "mean_difference": -1.77, "mean_absolute_difference_as_percent_of_the_mean_size": 86.9, "mean_absolute_difference_in_changes_between_members_as_percent_of_their_mean_size": 56.1}}}, {"quantity": "pKa, with no outer waters", "methods_and_checks": ["Single points in def2-TZVPD and SMD water, with any CCSD(T) in a local approximation (DLPNO) and near its basis limit, on B3LYP-D4's structures and vibrations of the lowest forms that a learned potential proposed, at 25 °C. Each species' form was chosen by ωB97M-V, allowing for outer waters, and so needn't be its lowest without them, or in another method. Against 184 pKa values of complexes and oxoacids that were measured, or follow from measured constants, ωB97M-V's values with no outer waters were 3.7 powers of ten off on average (61% of their mean size), with a mean error of −1.6. The other methods' average misses were: PBE0-D3(BJ) 3.7, r²SCAN-D4 3.6, LC-ωPBE-D3(BJ) 3.8, CCSD(T) 4.3 (on 98). Between like-charged cases that differ only in the ion or the ligand, the 1583 changes were off by 91% of their measured mean size, and 87% of the 1256 of a power of ten or more had the right sign. Within one oxidation state, the 564 changes were off by 118% of their measured mean size, and 85% of the 363 of a power of ten or more had the right sign. The check of ωB97M-V, whose marks were 2 powers of ten, 50% and 85%, was missed. "], "members": [{"member": "5-aminotetrazolate", "note": "[Hg(CH₃N₅)(OH)(H₂O)₂]⁺ ⇌ [Hg(CH₂N₅)(OH)(H₂O)] + H₂O + H⁺.", "ωB97M-V": -1.2, "PBE0-D3(BJ)": 1.3, "r²SCAN-D4": 0.7, "LC-ωPBE-D3(BJ)": 2.1, "CCSD(T)": -1.2}, {"member": "acetate", "note": "[Hg(C₂H₃O₂)(H₂O)₃]⁺ ⇌ [Hg(C₂H₃O₂)(OH)(H₂O)₂] + H⁺. Its record lists a doubt.", "ωB97M-V": -1.6, "PBE0-D3(BJ)": -0.9, "r²SCAN-D4": -2.1, "LC-ωPBE-D3(BJ)": -0.1, "CCSD(T)": -2.0}, {"member": "acetylacetonate", "note": "[Hg(C₅H₇O₂)(H₂O)₃]⁺ ⇌ [Hg(C₅H₇O₂)(OH)] + 2 H₂O + H⁺.", "ωB97M-V": -2.5, "PBE0-D3(BJ)": -1.5, "r²SCAN-D4": -1.5, "LC-ωPBE-D3(BJ)": -1.7, "CCSD(T)": -3.0}, {"member": "glycinate", "note": "[Hg(C₂H₅NO₂)(OH)]⁺ + H₂O ⇌ [Hg(C₂H₄NO₂)(OH)(H₂O)] + H⁺.", "ωB97M-V": 0.9, "PBE0-D3(BJ)": 3.7, "r²SCAN-D4": 1.7, "LC-ωPBE-D3(BJ)": 4.0, "CCSD(T)": 3.7}, {"member": "malonate", "note": "[Hg(C₃H₃O₄)(H₂O)₄]⁺ ⇌ [Hg(C₃H₃O₄)(OH)(H₂O)₂] + H₂O + H⁺.", "ωB97M-V": -2.0, "PBE0-D3(BJ)": -1.8, "r²SCAN-D4": -2.2, "LC-ωPBE-D3(BJ)": -1.1, "CCSD(T)": -3.7}, {"member": "nitrate", "note": "[Hg(NO₃)(H₂O)₅]⁺ ⇌ [Hg(NO₃)(OH)(H₂O)₂] + 2 H₂O + H⁺.", "ωB97M-V": -2.0, "PBE0-D3(BJ)": -1.7, "r²SCAN-D4": -2.1, "LC-ωPBE-D3(BJ)": -1.5, "CCSD(T)": -5.3}, {"member": "oxalate", "note": "[Hg(C₂HO₄)(H₂O)₅]⁺ ⇌ [Hg(C₂O₄)(H₂O)₃] + 2 H₂O + H⁺.", "ωB97M-V": -2.6, "PBE0-D3(BJ)": -0.3, "r²SCAN-D4": -0.4, "LC-ωPBE-D3(BJ)": -1.5, "CCSD(T)": -2.9}, {"member": "sulfate", "note": "[Hg(HSO₄)(H₂O)₅]⁺ ⇌ [Hg(SO₄)(H₂O)₅] + H⁺.", "ωB97M-V": -3.3, "PBE0-D3(BJ)": -0.8, "r²SCAN-D4": -2.2, "LC-ωPBE-D3(BJ)": -0.7, "CCSD(T)": -1.6}], "agreement": {"margin": 0.5, "all methods": {"on_each_member's_sign": {"agree": 5, "disagree": 1, "too_close_to_tell": 2}, "on_each_pair's_order": {"agree": 11, "disagree": 9, "too_close_to_tell": 8}}, "PBE0-D3(BJ) against ωB97M-V": {"on_each_member's_sign": {"agree": 6, "disagree": 1, "too_close_to_tell": 1}, "on_each_pair's_order": {"agree": 13, "disagree": 6, "too_close_to_tell": 9}, "mean_difference": 1.54, "mean_absolute_difference_as_percent_of_the_mean_size": 76.4, "mean_absolute_difference_in_changes_between_members_as_percent_of_their_mean_size": 91.8}, "r²SCAN-D4 against ωB97M-V": {"on_each_member's_sign": {"agree": 6, "disagree": 1, "too_close_to_tell": 1}, "on_each_pair's_order": {"agree": 14, "disagree": 4, "too_close_to_tell": 10}, "mean_difference": 0.775, "mean_absolute_difference_as_percent_of_the_mean_size": 48.4, "mean_absolute_difference_in_changes_between_members_as_percent_of_their_mean_size": 84.9}, "LC-ωPBE-D3(BJ) against ωB97M-V": {"on_each_member's_sign": {"agree": 6, "disagree": 1, "too_close_to_tell": 1}, "on_each_pair's_order": {"agree": 15, "disagree": 3, "too_close_to_tell": 10}, "mean_difference": 1.72, "mean_absolute_difference_as_percent_of_the_mean_size": 85.7, "mean_absolute_difference_in_changes_between_members_as_percent_of_their_mean_size": 93.6}, "CCSD(T) against ωB97M-V": {"on_each_member's_sign": {"agree": 8, "disagree": 0}, "on_each_pair's_order": {"agree": 13, "disagree": 6, "too_close_to_tell": 9}, "mean_difference": -0.212, "mean_absolute_difference_as_percent_of_the_mean_size": 66.5, "mean_absolute_difference_in_changes_between_members_as_percent_of_their_mean_size": 156.8}}}]}